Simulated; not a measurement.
{"formula": "La2YPt", "space_group": "Pnma", "property": "a calculation that gave no result", "of": {"calculation": "the spins' linear response", "settings": {"transition": "Curie", "functional": "r2SCAN"}}, "method": {"name": "the spins' linear response, for the crystal as relaxed in r²SCAN", "program": "dft"}, "caution": "The crystal's structure or ground state is in some doubt; see the notes after the results.", "structure": {"cell": {"a": 7.273, "b": 10.422, "c": 6.629}, "sites": [["La", "8d", 0.175, 0.0666, 0.1787], ["Y", "4c", 0.0386, 0.25, 0.66], ["Pt", "4c", 0.378, 0.25, 0.4462]], "relaxed_in": "r²SCAN", "starting_structure": "a calculated one from the Alexandria database"}, "ground_state": {"method": "r²SCAN", "program": "dft", "energy_above_hull_meV_per_atom": 35, "magnetic_order": "ferromagnetic", "kind_of_order_is_decided_in_this_method": false}, "notes_on_the_results": {"notes": ["The calculation in r²SCAN gave no ordering temperature. The response couldn't be completed, as happens where a moment dies on the finer mesh or the state is unstable, so there are no values.", "The remaining notes are on the crystal's structure and ground state.", "The magnetic order is undecided, since the lowest states are too close to rank with confidence. DFT often gives a metal weak moments that the real one lacks, so this one's may not be real."]}, "run_times": {"this_calculation": ["r²SCAN single point (16 atoms, 36 k-points, spin-polarised, light settings): 2.0 min on 4 vCPUs (Intel Xeon).", "r²SCAN single point with exchange couplings, stopped by an error (16 atoms, 192 k-points, spin-polarised): 7.3 min on 16 vCPUs (Intel Xeon).", "Together these used 2.1 vCPU-hours."]}}